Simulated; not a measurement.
{"formula": "LaAgSb2", "space_group": "P4/nmm", "property": "the elastic constants, and the bulk, shear and Young's moduli", "method": {"name": "small strains, starting from the crystal as relaxed in PBE", "program": "our DFT code", "run_in": "PBE", "as_run": ["Our DFT code strained the relaxed crystal, in PBE."], "in_general": "The cell is strained slightly along each independent direction, its atoms are relaxed, and the elastic constants are read from the stresses, in the ground state's own method and magnetic order. The moduli are Hill's means for a dense polycrystal at 0 K. They say how a perfect crystal gives at first, and nothing of when it yields or breaks. Our DFT code, VASP or ABINIT gives the forces and stresses, and our own scripts fit the constants to them. Outside our DFT code they also relax the atoms, and they correct VASP's stress for its cutoff."}, "notes": ["Our DFT code strained the relaxed crystal, in PBE."], "caution": "Some of these results are doubtful; see the notes after them.", "values": {"bulk_modulus_in_GPa": 61, "shear_modulus_in_GPa": 30, "Young's_modulus_in_GPa": 78}, "structure": {"origin_choice": 2, "cell": {"a": 4.435, "c": 10.945}, "sites": [["La", "2c", 0.25, 0.25, 0.2601], ["Ag", "2a", 0.75, 0.25, 0], ["Sb", "2b", 0.75, 0.25, 0.5], ["Sb", "2c", 0.25, 0.25, 0.8292]], "relaxed_in": "PBE", "starting_structure": "a calculated one from the Materials Project"}, "notes_on_the_results": {"notes": ["Elastic constants in GPa (atoms relaxed under strains of about 2%, x along a and y in the plane of a and b): C₁₁ = 107, C₁₂ = 50.4, C₁₃ = 41.8, C₃₃ = 77.4, C₄₄ = 29.0, C₆₆ = 43.5.", "A polycrystal, by Hill's mean: bulk modulus 61.1 GPa, shear modulus 30.1 GPa, Young's modulus 77.6 GPa, Poisson's ratio 0.29.", "A strain moves atoms by up to 0.09 Å, so a constant may depend on the strain's size."]}, "run_times": {"this_calculation": ["Our DFT code, PBE relaxation in a fixed cell for the elastic constants, 5 runs (8 atoms, 1,575 k-points): from 13 s (3 steps) to 2.4 min (7 steps) on 16 vCPUs (AMD EPYC), summing to 5.5 min.", "Our DFT code, PBE single point for the elastic constants (8 atoms, 1,575 k-points): 16 s on 4 vCPUs (AMD EPYC).", "Together these used 90 vCPU-minutes."]}}